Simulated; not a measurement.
{"formula": "Sr6Mg23", "space_group": "Fm-3m", "property": "phonon spectrum", "method": {"name": "harmonic phonons by finite displacements in r²SCAN", "program": "The DFT code for the forces and phonopy 4.13 for the interpolation, with our own scripts for the force constants and sums", "known_error": "In our tests on crystals that r²SCAN makes metals without moments, the entropy at 298 K was typically 2% from the measured one and at worst 13% too low (13 crystals), the highest optical frequency at Γ, without any longitudinal shift, typically 4% and at worst 14% (14), and the zone's boundary wasn't tested."}, "notes": ["The force constants are from frozen waves at 3 distinct wavevectors, on a superlattice that is at least 21 Å across.", "The electrons are smeared by 0.15 eV, which weakens any anomaly that comes from the Fermi surface.", "The sums over the modes are given whether or not the crystal survives to each temperature, and leave out anharmonicity, thermal expansion and the electrons' part.", "The k-points can move a metal's low modes far: in our tests a denser mesh raised one by half in one metal, and made a large imaginary one real in another.", "An instability that the Fermi surface causes between the calculated wavevectors could be missed, as could a weak one to a uniform strain.", "The Debye temperature is that of a Debye spectrum with the same mean frequency, and can lie far from the usual one, which rests on the sound waves.", "The dispersion's lines are in the reciprocal axes of the conventional cell, and run from Γ up to the wave that doubles the primitive cell. A point with * is interpolated, which is least sure for the lowest branches, and can make a real mode imaginary."], "structure": {"cell": {"a": 14.894}, "sites": [["Sr", "24e", 0.2926, 0, 0], ["Mg", "4a", 0, 0, 0], ["Mg", "24d", 0, 0.25, 0.25], ["Mg", "32f", 0.1223, 0.1223, 0.1223], ["Mg", "32f", 0.3248, 0.3248, 0.3248]], "relaxed_in": "r²SCAN", "starting_structure": "a calculated one from the Materials Project"}, "values": {"has_imaginary_modes": false, "highest_frequency_cm-1": 272, "optical_frequencies_at_gamma_cm-1": [52, 52, 77, 77, 77, 80, 85, 85, 85, 85, 85, 85, 88, 88, 88, 106, 106, 106, 110, 110, 110, 129, 129, 129, 130, 130, 130, 136, 136, 142, 142, 142, 149, 149, 149, 156, 156, 156, 157, 157, 157, 160, 160, 161, 161, 161, 167, 167, 169, 169, 169, 176, 177, 181, 181, 181, 190, 190, 190, 190, 190, 190, 193, 193, 193, 208, 211, 211, 211, 213, 213, 213, 217, 217, 217, 223, 223, 223, 227, 267, 267, 267, 271, 271], "frequencies_at_zone_boundary_cm-1": {"L": [46, 46, 52, 52, 66, 66, 68, 74, 80, 80, 82, 82, 85, 85, 90, 90, 91, 91, 106, 106, 108, 117, 117, 120, 120, 120, 126, 127, 127, 131, 131, 133, 133, 142, 142, 148, 149, 149, 157, 161, 161, 161, 161, 162, 162, 162, 163, 164, 164, 164, 164, 166, 170, 170, 172, 172, 173, 173, 178, 180, 186, 186, 188, 188, 196, 198, 198, 199, 199, 201, 202, 209, 211, 211, 213, 216, 218, 225, 225, 227, 227, 254, 256, 269, 269, 269, 269], "X": [47, 58, 58, 64, 65, 65, 69, 71, 80, 80, 82, 82, 84, 84, 84, 90, 90, 95, 106, 106, 108, 113, 116, 116, 116, 124, 130, 130, 130, 130, 131, 141, 141, 142, 143, 143, 148, 150, 150, 157, 157, 159, 160, 163, 164, 164, 164, 164, 164, 164, 164, 164, 167, 167, 169, 171, 177, 178, 178, 184, 186, 186, 188, 192, 194, 196, 196, 198, 198, 204, 207, 207, 207, 207, 213, 213, 216, 216, 230, 233, 233, 254, 264, 264, 265, 265, 272]}, "dispersion_cm-1": {"(ζ, 0, 0)": {"ζ = 0": [0, 0, 0, 52, 52, 77, 77, 77, 80, 85, 85, 85, 85, 85, 85, 88, 88, 88, 106, 106, 106, 110, 110, 110, 129, 129, 129, 130, 130, 130, 136, 136, 143, 143, 143, 149, 149, 149, 156, 156, 156, 157, 157, 157, 160, 160, 161, 161, 161, 167, 167, 169, 169, 169, 176, 177, 181, 181, 181, 190, 190, 190, 190, 190, 190, 193, 193, 193, 208, 211, 211, 211, 213, 213, 213, 217, 217, 217, 223, 223, 223, 227, 267, 267, 267, 271, 271], "ζ = 1/2*": [36, 36, 49, 49, 59, 73, 73, 78, 80, 81, 81, 84, 84, 84, 87, 88, 88, 90, 106, 106, 107, 113, 117, 117, 121, 123, 123, 130, 130, 130, 130, 139, 145, 145, 145, 145, 147, 152, 152, 157, 158, 158, 160, 161, 161, 162, 162, 165, 165, 165, 166, 167, 167, 168, 171, 175, 175, 180, 180, 185, 185, 187, 189, 191, 191, 194, 199, 199, 203, 204, 207, 207, 213, 213, 213, 214, 214, 216, 225, 230, 230, 242, 265, 266, 266, 269, 272], "ζ = 1": [47, 58, 58, 64, 65, 65, 69, 71, 80, 80, 82, 82, 84, 84, 84, 90, 90, 95, 106, 106, 108, 113, 116, 116, 116, 124, 130, 130, 130, 130, 131, 141, 141, 142, 143, 143, 148, 150, 150, 157, 157, 159, 160, 163, 164, 164, 164, 164, 164, 164, 164, 164, 167, 167, 169, 171, 177, 178, 178, 184, 186, 186, 188, 192, 194, 196, 196, 198, 198, 204, 207, 207, 207, 207, 213, 213, 216, 216, 230, 233, 233, 254, 264, 264, 265, 265, 272]}, "(ζ, ζ, 0)": {"ζ = 0": [0, 0, 0, 52, 52, 77, 77, 77, 80, 85, 85, 85, 85, 85, 85, 88, 88, 88, 106, 106, 106, 110, 110, 110, 129, 129, 129, 130, 130, 130, 136, 136, 143, 143, 143, 149, 149, 149, 156, 156, 156, 157, 157, 157, 160, 160, 161, 161, 161, 167, 167, 169, 169, 169, 176, 177, 181, 181, 181, 190, 190, 190, 190, 190, 190, 193, 193, 193, 208, 211, 211, 211, 213, 213, 213, 217, 217, 217, 223, 223, 223, 227, 267, 267, 267, 271, 271], "ζ = 1/2*": [39, 49, 52, 58, 64, 73, 73, 74, 74, 80, 80, 83, 84, 86, 87, 89, 89, 91, 105, 106, 108, 116, 118, 119, 119, 123, 123, 128, 129, 130, 133, 136, 140, 140, 142, 148, 148, 149, 151, 157, 161, 161, 162, 162, 162, 162, 163, 164, 165, 165, 166, 167, 168, 168, 170, 171, 172, 179, 181, 181, 185, 187, 189, 190, 191, 194, 198, 200, 201, 202, 205, 209, 210, 212, 214, 216, 216, 220, 223, 228, 231, 250, 261, 266, 269, 269, 270], "ζ = 1": [47, 58, 58, 64, 65, 65, 69, 71, 80, 80, 82, 82, 84, 84, 84, 90, 90, 95, 106, 106, 108, 113, 116, 116, 116, 124, 130, 130, 130, 130, 131, 141, 141, 142, 143, 143, 148, 150, 150, 157, 157, 159, 160, 163, 164, 164, 164, 164, 164, 164, 164, 164, 167, 167, 169, 171, 177, 178, 178, 184, 186, 186, 188, 192, 194, 196, 196, 198, 198, 204, 207, 207, 207, 207, 213, 213, 216, 216, 230, 233, 233, 254, 264, 264, 265, 265, 272]}, "(ζ, ζ, ζ)": {"ζ = 0": [0, 0, 0, 52, 52, 77, 77, 77, 80, 85, 85, 85, 85, 85, 85, 88, 88, 88, 106, 106, 106, 110, 110, 110, 129, 129, 129, 130, 130, 130, 136, 136, 143, 143, 143, 149, 149, 149, 156, 156, 156, 157, 157, 157, 160, 160, 161, 161, 161, 167, 167, 169, 169, 169, 176, 177, 181, 181, 181, 190, 190, 190, 190, 190, 190, 193, 193, 193, 208, 211, 211, 211, 213, 213, 213, 217, 217, 217, 223, 223, 223, 227, 267, 267, 267, 271, 271], "ζ = 1/4*": [28, 28, 48, 53, 53, 74, 74, 78, 80, 81, 81, 84, 84, 85, 85, 90, 90, 90, 106, 106, 107, 112, 116, 116, 121, 126, 127, 127, 131, 131, 132, 132, 140, 145, 145, 148, 152, 152, 153, 153, 156, 160, 160, 160, 161, 161, 163, 163, 164, 165, 165, 168, 169, 169, 169, 175, 179, 179, 181, 183, 185, 185, 190, 190, 194, 196, 196, 199, 203, 204, 204, 210, 213, 213, 214, 217, 217, 221, 221, 226, 226, 242, 264, 267, 267, 271, 271], "ζ = 1/2": [46, 46, 52, 52, 66, 66, 68, 74, 80, 80, 82, 82, 85, 85, 90, 90, 91, 91, 106, 106, 108, 117, 117, 120, 120, 120, 126, 127, 127, 131, 131, 133, 133, 142, 142, 148, 149, 149, 157, 161, 161, 161, 161, 162, 162, 162, 163, 164, 164, 164, 164, 166, 170, 170, 172, 172, 173, 173, 178, 180, 186, 186, 188, 188, 196, 198, 198, 199, 199, 201, 202, 209, 211, 211, 213, 216, 218, 225, 225, 227, 227, 254, 256, 269, 269, 269, 269]}}, "density_of_states": {"bin_width_cm-1": 20, "percent_of_modes": [0, 1, 4, 6, 10, 8, 10, 10, 20, 11, 11, 4, 2, 5]}, "mean_frequency_cm-1": 155, "mean_frequency_by_element_cm-1": {"Sr": 86, "Mg": 172}, "debye_temperature_of_the_mean_frequency_K": 297, "widest_gap_cm-1": 10, "branch_groups": [{"branches": 18, "range_cm-1": [0, 95], "kinetic_energy_percent": {"Sr": 80, "Mg": 20}}, {"branches": 69, "range_cm-1": [105, 272], "kinetic_energy_percent": {"Mg": 95}}], "zero_point_energy_meV_per_atom": 28.7, "vibrational_free_energy_meV_per_atom": {"50 K": 28, "100 K": 24, "200 K": 4, "298 K": -27, "600 K": -165, "1000 K": -409}, "vibrational_entropy_J_per_K_mol_atoms": {"50 K": 3.5, "100 K": 11.9, "200 K": 25.7, "298 K": 34.9, "600 K": 51.9, "1000 K": 64.5}, "isochoric_heat_capacity_J_per_K_mol_atoms": {"50 K": 7.5, "100 K": 16.7, "200 K": 22.3, "298 K": 23.7, "600 K": 24.6, "1000 K": 24.8}, "isochoric_specific_heat_at_298_K_J_per_g_K": 0.633, "mean_on_site_force_constant_N_per_m": {"Sr": 43, "Mg": 46}, "rms_displacement_along_one_axis_at_298_K_Å": {"Sr": 0.125, "Mg": 0.125}, "rms_displacement_along_one_axis_at_0_K_Å": {"Sr": 0.05, "Mg": 0.067}}, "ground_state": {"method": "r²SCAN", "program": "dft", "energy_above_hull_meV_per_atom": 0, "magnetic_order": "none"}, "notes_on_the_results": {"notes": ["The zone's boundary is listed only where a wave doubles the cell. The softest mode there has 71% of its kinetic energy on Sr and 29% on Mg, and moves the atoms mostly across the wavevector."]}, "run_times": {"this_property": ["r²SCAN single point, 28 runs: from 28 s (29 atoms, 128 k-points) to 8.9 min (58 atoms, 64 k-points) on 16 vCPUs, summing to 1.7 h.", "phonopy, phonon spectrum and thermal properties from given force constants (29 atoms): 2 s on 4 vCPUs (AMD EPYC).", "phonopy, phonon density of states from given force constants (29 atoms): 2 s on 4 vCPUs (AMD EPYC).", "phonopy, phonon dispersion from given force constants (29 atoms): 2 s on 4 vCPUs (AMD EPYC).", "Together these used 27 vCPU-hours."]}}